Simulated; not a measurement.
{"formula": "AuSb4Te7", "space_group": "P-3m1", "property": "Mössbauer parameters", "of": {"nucleus": "121Sb"}, "method": {"name": "r²SCAN+rVV10", "program": "dft", "known_error": "In our tests its isomer shifts missed 16 measured ones by 0.5 mm/s on average, and its quadrupole couplings missed 83 measured ones of various elements, three of them Sb's, by 10% in the median."}, "notes": ["The parameters are for atoms at rest. Velocities are for the γ ray of 37.13 keV. The coupling is eQVzz, for the ground level's tabulated quadrupole moment Q of −543 mb (Stone, IAEA, INDC(NDS)-0833, 2021). A site's number counts its element's sites in the structure's order.", "The isomer shift is against InSb, from the density at the nucleus by a straight line that is fitted to the measured shifts of 16 sites. In our tests that line put InSb itself at +0.47 mm/s, and not at zero. How well it ranks similar crystals hasn't been tested.", "Spin–orbit coupling is left out, which can move the gradients at and beside Au, Sb and Te. In our tests it moved some heavy elements' by next to nothing, and Bi's in Bi₂Se₃ by over half."], "caution": "Some of these results are doubtful; see the notes after them.", "values": {"sites": {"Sb1": {"isomer_shift_mm_per_s": -4.73, "quadrupole_coupling_mm_per_s": -0.28, "Vzz_1e21_V_per_m2": 0.64, "asymmetry": 0, "Vzz_axis": "along c"}, "Sb2": {"isomer_shift_mm_per_s": -6.03, "quadrupole_coupling_mm_per_s": -0.71, "Vzz_1e21_V_per_m2": 1.61, "asymmetry": 0, "Vzz_axis": "along c"}}, "mean_isomer_shift_mm_per_s": -5.38}, "structure": {"cell": {"a": 4.256, "c": 23.695}, "sites": [["Au", "1a", 0, 0, 0], ["Sb", "2d", "1/3", "2/3", 0.1459], ["Sb", "2d", "1/3", "2/3", 0.416], ["Te", "1b", 0, 0, 0.5], ["Te", "2c", 0, 0, 0.2182], ["Te", "2d", "1/3", "2/3", 0.6563], ["Te", "2d", "1/3", "2/3", 0.935]], "relaxed_in": "r²SCAN+rVV10", "starting_structure": "a calculated one from the Alexandria database"}, "ground_state": {"method": "r²SCAN+rVV10", "program": "dft", "energy_above_hull_meV_per_atom": 22, "magnetic_order": "none"}, "notes_on_the_results": {"notes": ["At Sb2, a coarser mesh of k-points changes the quadrupole coupling by 0.04 mm/s.", "By Löwdin's projections, Sb1's valence shell holds 1.87 s and 2.83 p electrons, of which the p orbital along the axis of Vzz holds 0.94 electrons, and the two across it 0.95 each on average; Sb2's valence shell holds 1.92 s and 2.77 p electrons, of which the p orbital along the axis of Vzz holds 0.91 electrons, and the two across it 0.93 each on average. These counts move charge from anions to cations, so they compare only between sites with like neighbours, and to about 0.03 electron. In our tests an imbalance of under 0.2 electron followed the gradient poorly. In a few test crystals an s electron was worth about −19 mm/s of shift, and a p electron +1."]}, "run_times": {"this_property": ["r²SCAN+rVV10 single point with electric field gradients, 2 runs (12 atoms): 13 s (288 k-points) and 19 s (576 k-points) on 16 vCPUs (AMD EPYC).", "r²SCAN+rVV10 single point (12 atoms, 288 k-points): 23 s on 16 vCPUs (AMD EPYC).", "Together these used 15 vCPU-minutes."]}}